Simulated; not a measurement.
{"pair": "Si–Si", "atomic_numbers": [14, 14], "series": ["Short-range repulsion between Si and another atom", "Short-range repulsion between two atoms of one element"], "about": "The energy of two neutral atoms as they're pushed together, over that of the separate atoms in the same method. It sets how an ion scatters and slows in plasma etching, sputtering and implantation. Each value is that of the lowest electronic state found with the nuclei at rest. A real collision can be too fast to stay in that state, and can eject electrons, and in a solid the neighbours change the last few eV.", "method": "All-electron calculations in PySCF, spin-unrestricted, with scalar relativity (spin-free X2C), Gaussian nuclei, density fitting and no spin–orbit coupling. The basis is Dyall's uncontracted all-electron triple-zeta one, to which we added even-tempered diffuse functions, and d and f functions in its gaps. It has no counterpoise correction. Of the functionals, r²SCAN is the main one, and only ωB97M-V has a term for dispersion.", "search": "At each distance r²SCAN searched the spins and the numbers of filled σ, π, δ and φ orbitals, in the like double-zeta basis, with real orbitals and the symmetry C2v. It moved one electron at a time, tried the neighbouring distances' configurations and orbitals, and tried opposite spins on the two atoms. The other methods ranked up to twelve of its configurations within 2 eV of its lowest, in that basis. Its own lowest few and each of theirs were then run in the triple-zeta basis, where each method gives its lowest. They all start from r²SCAN's orbitals, so they can miss a state that it puts higher or lacks, as where Hartree–Fock would part the two spins further, or slide into another of the same symmetry. No solution's stability was tested, so one may be a saddle point, and too high. For each free atom, up to eight within 2 eV were run in every method. A d-block atom was also run from every high-spin filling of its s and d orbitals, and of their hybrids. Under about 100 eV, Hartree–Fock then made a like search of its own for the pair, and gives the lower of its two results. MP2 and CCSD(T) weren't run on that search's states.", "correlated_methods": "CCSD(T) is unrestricted MP2 in the triple-zeta basis, plus the difference between CCSD(T) and MP2 in the double-zeta one, without its highest empty orbitals. For the pair it's the lowest over the configurations that are lowest in r²SCAN, ωB97M-V or MP2. A run with an amplitude over 0.6 has broken down, and isn't counted, for the pair or for an atom. CCSD(T) also needs the same Hartree–Fock determinant in both bases. So under 100 eV it isn't given where a jump in the difference between their MP2 correlation energies suggests otherwise, as at about 0.2% of points. MP2 and CCSD(T) correlate all 28 electrons.", "formulas": "ZBL, Kr–C and Molière aren't calculations of this pair. They're the general screened Coulomb formulas that simulators of sputtering and implantation use, with the last two on Firsov's screening length, as in SDTrimSP's manual (Mutzke et al., report IPP 2019-02).", "numerical_checks": "A sample of 89 pairs was searched again, about twice as widely. Atoms with open d shells are the hardest to search, and there is one such atom in 39 of those pairs, and two in 14. Of the sample's 1845 distances, the second search was over 0.05 eV lower at 5 (at worst by 0.08 eV, for Mg–La at 2.2 Å, or 4% of its energy of 2.11 eV), and the first at 4 (at worst by 0.12 eV, for Br–Zr at 2 Å, or 7.1% of its energy of -1.67 eV). At 24 test geometries of 12 pairs, a much finer grid, exact integrals on the same density, and dropping fewer nearly dependent functions each moved r²SCAN's repulsion by at most 0.004 eV, and at most 0.7%.", "lab_check": "This sort of pair hasn't been checked against measurements, which we have only for pairs of noble gases. Pairs of noble gases missed our check against 26 curves of 14 pairs, which were fitted to the scattering of fast beams between 1954 and 1974, and mostly come from one review (Leonas, Sov. Phys. Usp. 15, 266 (1973)). At the middles of those curves, from 0.4 to 78 eV, r²SCAN's closest approach is off by a mean 5.4% (the mark was 5%, the signed mean is +3.7% and the worst 13%), CCSD(T)'s by 5.4% and the ZBL formula's by 9.7%. In its changes between pairs, of a mean 0.61 Å, r²SCAN is off by 21% (the mark was a third), with the right sign in 219 of the 222 over 0.1 Å.", "free_atoms_in_r²SCAN": {"Si": {"spin": 2, "highest_filled_level_eV": -4.9}}, "energies_eV": [{"distance_Å": 0.125, "r²SCAN": 10027.4, "LDA": 10012.7, "PBE0": 10026.5, "ωB97M-V": 10030.1, "Hartree–Fock": 10041.7, "MP2": 10029.9, "CCSD(T)": 10031.8, "ZBL": 9541.2, "Kr–C": 9899.5, "Molière": 9471.2}, {"distance_Å": 0.15, "r²SCAN": 7376.4, "LDA": 7362.3, "PBE0": 7375.5, "ωB97M-V": 7378.9, "Hartree–Fock": 7389.9, "MP2": 7379.3, "CCSD(T)": 7380.9, "ZBL": 6952.7, "Kr–C": 7244.5, "Molière": 6941.1}, {"distance_Å": 0.2, "r²SCAN": 4319.2, "LDA": 4307.7, "PBE0": 4318.3, "ωB97M-V": 4321.1, "Hartree–Fock": 4329.5, "MP2": 4321.1, "CCSD(T)": 4322.3, "ZBL": 4054.6, "Kr–C": 4280.9, "Molière": 4119.4}, {"distance_Å": 0.25, "r²SCAN": 2714.4, "LDA": 2704.7, "PBE0": 2713.3, "ωB97M-V": 2715.5, "Hartree–Fock": 2721.9, "MP2": 2715.0, "CCSD(T)": 2715.8, "ZBL": 2564.8, "Kr–C": 2755.3, "Molière": 2677.5}, {"distance_Å": 0.3, "r²SCAN": 1813.9, "LDA": 1805.4, "PBE0": 1812.8, "ωB97M-V": 1814.7, "Hartree–Fock": 1819.8, "MP2": 1814.3, "CCSD(T)": 1814.6, "ZBL": 1712.7, "Kr–C": 1874.5, "Molière": 1852.5}, {"distance_Å": 0.35, "r²SCAN": 1282.9, "LDA": 1275.4, "PBE0": 1281.9, "ωB97M-V": 1283.7, "Hartree–Fock": 1288.1, "MP2": 1283.3, "CCSD(T)": 1283.7, "ZBL": 1190.2, "Kr–C": 1325.9, "Molière": 1341.0}, {"distance_Å": 0.4, "r²SCAN": 956.9, "LDA": 949.7, "PBE0": 955.9, "ωB97M-V": 957.3, "Hartree–Fock": 962.1, "MP2": 957.1, "CCSD(T)": 957.7, "ZBL": 853.1, "Kr–C": 965.5, "Molière": 1003.9}, {"distance_Å": 0.45, "r²SCAN": 741.6, "LDA": 734.8, "PBE0": 741.0, "ωB97M-V": 741.8, "Hartree–Fock": 748.4, "MP2": 742.5, "CCSD(T)": 743.1, "ZBL": 627.0, "Kr–C": 719.2, "Molière": 770.9}, {"distance_Å": 0.5, "r²SCAN": 551.9, "LDA": 546.5, "PBE0": 551.3, "ωB97M-V": 552.0, "Hartree–Fock": 556.7, "MP2": 552.1, "CCSD(T)": 552.3, "ZBL": 470.5, "Kr–C": 545.8, "Molière": 603.5}, {"distance_Å": 0.6, "r²SCAN": 310.0, "LDA": 306.3, "PBE0": 309.8, "ωB97M-V": 310.1, "Hartree–Fock": 313.8, "MP2": 309.3, "CCSD(T)": 309.7, "ZBL": 278.4, "Kr–C": 328.6, "Molière": 385.8}, {"distance_Å": 0.7, "r²SCAN": 184.2, "LDA": 181.4, "PBE0": 184.3, "ωB97M-V": 184.4, "Hartree–Fock": 187.6, "MP2": 183.6, "CCSD(T)": 184.1, "ZBL": 173.4, "Kr–C": 207.3, "Molière": 256.3}, {"distance_Å": 0.8, "r²SCAN": 115.7, "LDA": 113.3, "PBE0": 115.8, "ωB97M-V": 115.8, "Hartree–Fock": 118.8, "MP2": 115.2, "CCSD(T)": 115.7, "ZBL": 112.2, "Kr–C": 135.7, "Molière": 174.7}, {"distance_Å": 0.9, "r²SCAN": 75.81, "LDA": 73.8, "PBE0": 75.97, "ωB97M-V": 75.85, "Hartree–Fock": 78.87, "MP2": 75.52, "CCSD(T)": 75.95, "ZBL": 74.73, "Kr–C": 91.41, "Molière": 121.3}, {"distance_Å": 1.0, "r²SCAN": 51.08, "LDA": 49.29, "PBE0": 51.22, "ωB97M-V": 51.03, "Hartree–Fock": 54.04, "MP2": 50.87, "CCSD(T)": 51.27, "ZBL": 50.98, "Kr–C": 63.05, "Molière": 85.34}, {"distance_Å": 1.1, "r²SCAN": 34.69, "LDA": 33.07, "PBE0": 34.81, "ωB97M-V": 34.59, "Hartree–Fock": 37.58, "MP2": 34.51, "CCSD(T)": 34.9, "ZBL": 35.45, "Kr–C": 44.32, "Molière": 60.69}, {"distance_Å": 1.2, "r²SCAN": 23.18, "LDA": 21.69, "PBE0": 23.29, "ωB97M-V": 23.08, "Hartree–Fock": 26.02, "MP2": 23.0, "CCSD(T)": 23.37, "ZBL": 25.06, "Kr–C": 31.64, "Molière": 43.54}, {"distance_Å": 1.3, "r²SCAN": 14.84, "LDA": 13.44, "PBE0": 14.94, "ωB97M-V": 14.77, "Hartree–Fock": 17.6, "MP2": 14.65, "CCSD(T)": 15.0, "ZBL": 17.98, "Kr–C": 22.87, "Molière": 31.45}, {"distance_Å": 1.4, "r²SCAN": 8.808, "LDA": 7.476, "PBE0": 8.909, "ωB97M-V": 8.776, "Hartree–Fock": 11.47, "MP2": 8.585, "CCSD(T)": 8.915, "ZBL": 13.07, "Kr–C": 16.7, "Molière": 22.86}, {"distance_Å": 1.5, "r²SCAN": 4.537, "LDA": 3.276, "PBE0": 4.651, "ωB97M-V": 4.556, "Hartree–Fock": 7.102, "MP2": 4.297, "CCSD(T)": 4.608, "ZBL": 9.611, "Kr–C": 12.29, "Molière": 16.7}, {"distance_Å": 1.6, "r²SCAN": 1.625, "LDA": 0.43, "PBE0": 1.757, "ωB97M-V": 1.693, "Hartree–Fock": 4.122, "MP2": 1.375, "CCSD(T)": 1.667, "ZBL": 7.147, "Kr–C": 9.116, "Molière": 12.25}, {"distance_Å": 1.8, "r²SCAN": -1.661, "LDA": -2.503, "PBE0": -1.552, "ωB97M-V": -1.478, "Hartree–Fock": 0.354, "MP2": -1.67, "CCSD(T)": -1.421, "ZBL": 4.074, "Kr–C": 5.095, "Molière": 6.672}, {"distance_Å": 2.0, "r²SCAN": -3.093, "LDA": -3.824, "PBE0": -2.964, "ωB97M-V": -2.861, "Hartree–Fock": -1.306, "MP2": -2.873, "CCSD(T)": -2.786, "ZBL": 2.407, "Kr–C": 2.896, "Molière": 3.679}], "closest_approach": {"about": "The turning point of a head-on collision with that energy in the centre-of-mass frame, by interpolating each method's energies.", "values": [{"energy_eV": 1, "distance_Å": {"r²SCAN": 1.628, "LDA": 1.576, "PBE0": 1.634, "ωB97M-V": 1.632, "Hartree–Fock": 1.752, "MP2": 1.617, "CCSD(T)": 1.631, "ZBL": 2.363, "Kr–C": 2.388, "Molière": 2.449}, "formulas'_errors_in_%_of_r²SCAN's_distance": {"ZBL": 45.1, "Kr–C": 46.7, "Molière": 50.4}, "of_the_methods_but_Hartree–Fock": {"spread_in_%_of_r²SCAN's_distance": 3.6, "against_ZBL": "all stop the atoms closer together"}}, {"energy_eV": 3, "distance_Å": {"r²SCAN": 1.548, "LDA": 1.508, "PBE0": 1.552, "ωB97M-V": 1.549, "Hartree–Fock": 1.646, "MP2": 1.539, "CCSD(T)": 1.549, "ZBL": 1.915, "Kr–C": 1.987, "Molière": 2.069}, "formulas'_errors_in_%_of_r²SCAN's_distance": {"ZBL": 23.7, "Kr–C": 28.4, "Molière": 33.7}, "of_the_methods_but_Hartree–Fock": {"spread_in_%_of_r²SCAN's_distance": 2.8, "against_ZBL": "all stop the atoms closer together"}}, {"energy_eV": 10, "distance_Å": {"r²SCAN": 1.377, "LDA": 1.353, "PBE0": 1.379, "ωB97M-V": 1.377, "Hartree–Fock": 1.43, "MP2": 1.373, "CCSD(T)": 1.379, "ZBL": 1.487, "Kr–C": 1.569, "Molière": 1.666}, "formulas'_errors_in_%_of_r²SCAN's_distance": {"ZBL": 8.0, "Kr–C": 13.9, "Molière": 21.0}, "of_the_methods_but_Hartree–Fock": {"spread_in_%_of_r²SCAN's_distance": 1.9, "against_ZBL": "all stop the atoms closer together"}}, {"energy_eV": 30, "distance_Å": {"r²SCAN": 1.137, "LDA": 1.124, "PBE0": 1.138, "ωB97M-V": 1.136, "Hartree–Fock": 1.162, "MP2": 1.135, "CCSD(T)": 1.138, "ZBL": 1.148, "Kr–C": 1.216, "Molière": 1.315}, "formulas'_errors_in_%_of_r²SCAN's_distance": {"ZBL": 1.0, "Kr–C": 7.0, "Molière": 15.7}, "of_the_methods_but_Hartree–Fock": {"spread_in_%_of_r²SCAN's_distance": 1.3, "against_ZBL": "all stop the atoms closer together"}}, {"energy_eV": 100, "distance_Å": {"r²SCAN": 0.834, "LDA": 0.828, "PBE0": 0.834, "ωB97M-V": 0.834, "Hartree–Fock": 0.841, "MP2": 0.833, "CCSD(T)": 0.834, "ZBL": 0.828, "Kr–C": 0.877, "Molière": 0.954}, "formulas'_errors_in_%_of_r²SCAN's_distance": {"ZBL": -0.7, "Kr–C": 5.2, "Molière": 14.5}, "of_the_methods_but_Hartree–Fock": {"spread_in_%_of_r²SCAN's_distance": 0.7, "against_ZBL": "all stop the atoms farther apart"}}, {"energy_eV": 300, "distance_Å": {"r²SCAN": 0.606, "LDA": 0.604, "PBE0": 0.606, "ωB97M-V": 0.606, "Hartree–Fock": 0.608, "MP2": 0.606, "CCSD(T)": 0.606, "ZBL": 0.585, "Kr–C": 0.619, "Molière": 0.661}, "formulas'_errors_in_%_of_r²SCAN's_distance": {"ZBL": -3.5, "Kr–C": 2.2, "Molière": 9.0}, "of_the_methods_but_Hartree–Fock": {"spread_in_%_of_r²SCAN's_distance": 0.4, "against_ZBL": "all stop the atoms farther apart"}}, {"energy_eV": 1000, "distance_Å": {"r²SCAN": 0.392, "LDA": 0.3907, "PBE0": 0.3918, "ωB97M-V": 0.3921, "Hartree–Fock": 0.3929, "MP2": 0.392, "CCSD(T)": 0.3921, "ZBL": 0.3756, "Kr–C": 0.3943, "Molière": 0.4007}, "formulas'_errors_in_%_of_r²SCAN's_distance": {"ZBL": -4.2, "Kr–C": 0.6, "Molière": 2.2}, "of_the_methods_but_Hartree–Fock": {"spread_in_%_of_r²SCAN's_distance": 0.4, "against_ZBL": "all stop the atoms farther apart"}}, {"energy_eV": 3000, "distance_Å": {"r²SCAN": 0.2386, "LDA": 0.2382, "PBE0": 0.2385, "ωB97M-V": 0.2386, "Hartree–Fock": 0.2389, "MP2": 0.2386, "CCSD(T)": 0.2386, "ZBL": 0.2321, "Kr–C": 0.2398, "Molière": 0.236}, "formulas'_errors_in_%_of_r²SCAN's_distance": {"ZBL": -2.7, "Kr–C": 0.5, "Molière": -1.1}, "of_the_methods_but_Hartree–Fock": {"spread_in_%_of_r²SCAN's_distance": 0.2, "against_ZBL": "all stop the atoms farther apart"}}]}, "momentum_transfer_cross_section": {"about": "The classical scattering integral of 1 − cos θ over the impact area, at that energy in the centre-of-mass frame, by our own quadrature. A calculated curve counts only where it's positive, so the pair's attraction is left out. The nuclear stopping is the energy that the moving atom loses to one at rest, integrated over the impact area, and so is that area times half its loss in a head-on collision. It's for the elements' mean masses, and leaves out electronic stopping.", "values": [{"energy_eV": 100, "area_Å²": {"r²SCAN": 2.73, "LDA": 2.69, "PBE0": 2.73, "ωB97M-V": 2.73, "Hartree–Fock": 2.79, "MP2": 2.72, "CCSD(T)": 2.73, "ZBL": 2.66, "Kr–C": 2.99, "Molière": 3.55}, "formulas'_errors_in_%_of_r²SCAN's_area": {"ZBL": -2.4, "Kr–C": 9.8, "Molière": 30.1}, "nuclear_stopping": {"Si on Si": {"energy_in_the_laboratory_eV": 200, "eV_Å²": {"r²SCAN": 273.0, "ZBL": 266.0}}}}, {"energy_eV": 300, "area_Å²": {"r²SCAN": 1.46, "LDA": 1.45, "PBE0": 1.46, "ωB97M-V": 1.46, "Hartree–Fock": 1.47, "MP2": 1.46, "CCSD(T)": 1.46, "ZBL": 1.39, "Kr–C": 1.56, "Molière": 1.82}, "formulas'_errors_in_%_of_r²SCAN's_area": {"ZBL": -4.8, "Kr–C": 6.8, "Molière": 24.8}, "nuclear_stopping": {"Si on Si": {"energy_in_the_laboratory_eV": 600, "eV_Å²": {"r²SCAN": 437.0, "ZBL": 416.0}}}}, {"energy_eV": 1000, "area_Å²": {"r²SCAN": 0.677, "LDA": 0.672, "PBE0": 0.676, "ωB97M-V": 0.677, "Hartree–Fock": 0.68, "MP2": 0.677, "CCSD(T)": 0.677, "ZBL": 0.606, "Kr–C": 0.674, "Molière": 0.732}, "formulas'_errors_in_%_of_r²SCAN's_area": {"ZBL": -10.4, "Kr–C": -0.4, "Molière": 8.1}, "nuclear_stopping": {"Si on Si": {"energy_in_the_laboratory_eV": 2000, "eV_Å²": {"r²SCAN": 677.0, "ZBL": 606.0}}}}, {"energy_eV": 3000, "area_Å²": {"r²SCAN": 0.268, "LDA": 0.267, "PBE0": 0.268, "ωB97M-V": 0.268, "Hartree–Fock": 0.269, "MP2": 0.268, "CCSD(T)": 0.268, "ZBL": 0.251, "Kr–C": 0.272, "Molière": 0.273}, "formulas'_errors_in_%_of_r²SCAN's_area": {"ZBL": -6.5, "Kr–C": 1.6, "Molière": 1.8}, "nuclear_stopping": {"Si on Si": {"energy_in_the_laboratory_eV": 6000, "eV_Å²": {"r²SCAN": 803.0, "ZBL": 752.0}}}}]}, "electronic_states": {"about": "In r²SCAN. The screening is the energy as a share of the bare nuclei's repulsion. The spin is the excess of electrons with one spin over those with the other, or 2S. Where S² is well over S(S + 1), the determinant mixes several spin states, and its spin needn't be the true ground state's. Other methods' spins are given where their lowest configuration's differs. A dipole is positive if the second atom's end is. The next configuration's energy is over the lowest's, and is given only where one that was run lies within 1 eV. It has to differ in its numbers of σ, π, δ or φ electrons, or of doubly filled orbitals.", "values": [{"distance_Å": 0.125, "screening": 0.444, "electrons": "14 σ, 12 π, 2 δ", "spin": 0, "S²": 1.0, "highest_filled_level_eV": -3.97, "spin_in_other_methods": {"LDA": 2, "PBE0": 2, "ωB97M-V": 2, "Hartree–Fock": 2, "MP2": 2, "CCSD(T)": 2}, "next_configuration_eV": 0.98, "starts_tried": 14}, {"distance_Å": 0.15, "screening": 0.392, "electrons": "14 σ, 12 π, 2 δ", "spin": 2, "S²": 2.0, "highest_filled_level_eV": -4.34, "starts_tried": 13}, {"distance_Å": 0.2, "screening": 0.306, "electrons": "14 σ, 12 π, 2 δ", "spin": 2, "S²": 2.01, "highest_filled_level_eV": -5.17, "starts_tried": 13}, {"distance_Å": 0.25, "screening": 0.24, "electrons": "14 σ, 12 π, 2 δ", "spin": 2, "S²": 2.01, "highest_filled_level_eV": -5.94, "starts_tried": 13}, {"distance_Å": 0.3, "screening": 0.193, "electrons": "14 σ, 12 π, 2 δ", "spin": 2, "S²": 2.31, "highest_filled_level_eV": -6.09, "next_configuration_eV": 0.78, "starts_tried": 20}, {"distance_Å": 0.35, "screening": 0.159, "electrons": "14 σ, 12 π, 2 δ", "spin": 2, "S²": 2.74, "highest_filled_level_eV": -5.25, "next_configuration_eV": 0.11, "starts_tried": 20}, {"distance_Å": 0.4, "screening": 0.136, "electrons": "15 σ, 12 π, 1 δ", "spin": 2, "S²": 2.01, "highest_filled_level_eV": -6.54, "next_configuration_eV": 0.13, "starts_tried": 21}, {"distance_Å": 0.45, "screening": 0.118, "electrons": "15 σ, 12 π, 1 δ", "spin": 2, "S²": 2.03, "highest_filled_level_eV": -4.2, "next_configuration_eV": 0.04, "starts_tried": 18}, {"distance_Å": 0.5, "screening": 0.0978, "electrons": "16 σ, 12 π", "spin": 0, "S²": 0.4, "highest_filled_level_eV": -6.37, "starts_tried": 10}, {"distance_Å": 0.6, "screening": 0.0659, "electrons": "16 σ, 12 π", "spin": 0, "S²": 0.0, "highest_filled_level_eV": -6.98, "starts_tried": 7}, {"distance_Å": 0.7, "screening": 0.0457, "electrons": "16 σ, 12 π", "spin": 0, "S²": 0.0, "highest_filled_level_eV": -7.21, "starts_tried": 6}, {"distance_Å": 0.8, "screening": 0.0328, "electrons": "16 σ, 12 π", "spin": 0, "S²": 0.0, "highest_filled_level_eV": -7.24, "starts_tried": 5}, {"distance_Å": 0.9, "screening": 0.0242, "electrons": "16 σ, 12 π", "spin": 0, "S²": 0.0, "highest_filled_level_eV": -7.22, "starts_tried": 5}, {"distance_Å": 1.0, "screening": 0.0181, "electrons": "16 σ, 12 π", "spin": 0, "S²": 0.0, "highest_filled_level_eV": -7.24, "starts_tried": 5}, {"distance_Å": 1.1, "screening": 0.0135, "electrons": "16 σ, 12 π", "spin": 0, "S²": 0.0, "highest_filled_level_eV": -7.31, "starts_tried": 5}, {"distance_Å": 1.2, "screening": 0.00985, "electrons": "16 σ, 12 π", "spin": 0, "S²": 0.0, "highest_filled_level_eV": -7.43, "starts_tried": 17}, {"distance_Å": 1.3, "screening": 0.00684, "electrons": "16 σ, 12 π", "spin": 0, "S²": 0.0, "highest_filled_level_eV": -7.05, "starts_tried": 18}, {"distance_Å": 1.4, "screening": 0.00437, "electrons": "16 σ, 12 π", "spin": 0, "S²": 0.0, "highest_filled_level_eV": -6.7, "starts_tried": 18}, {"distance_Å": 1.5, "screening": 0.00241, "electrons": "16 σ, 12 π", "spin": 0, "S²": 0.0, "highest_filled_level_eV": -6.4, "starts_tried": 18}, {"distance_Å": 1.6, "screening": 0.000921, "electrons": "16 σ, 12 π", "spin": 0, "S²": 0.0, "highest_filled_level_eV": -6.15, "next_configuration_eV": 0.63, "starts_tried": 18}, {"distance_Å": 1.8, "screening": -0.00106, "electrons": "17 σ, 11 π", "spin": 2, "S²": 2.01, "highest_filled_level_eV": -5.78, "spin_in_other_methods": {"LDA": 0, "MP2": 0, "CCSD(T)": 0}, "next_configuration_eV": 0.26, "starts_tried": 27}, {"distance_Å": 2.0, "screening": -0.00219, "electrons": "17 σ, 11 π", "spin": 2, "S²": 2.01, "highest_filled_level_eV": -5.39, "next_configuration_eV": 0.35, "starts_tried": 32}]}, "convergence_with_the_basis": [{"distance_Å": 0.25, "r²SCAN_eV": {"double_zeta": 2743.7, "triple_zeta": 2714.4, "quadruple_zeta": 2712.7}, "triple_over_quadruple_in_%": 0.1}, {"distance_Å": 0.6, "r²SCAN_eV": {"double_zeta": 311.7, "triple_zeta": 310.0, "quadruple_zeta": 309.9}, "triple_over_quadruple_in_%": 0.0}, {"distance_Å": 1.1, "r²SCAN_eV": {"double_zeta": 35.06, "triple_zeta": 34.69, "quadruple_zeta": 34.66}, "triple_over_quadruple_in_%": 0.1}, {"distance_Å": 1.5, "r²SCAN_eV": {"double_zeta": 4.699, "triple_zeta": 4.537, "quadruple_zeta": 4.53}, "triple_over_quadruple_in_%": 0.1}], "against_VASP": {"about": "How close VASP's PAW files can come. These are other runs than those above: r²SCAN without spin and with Fermi smearing of 0.3 eV, for the pair and its atoms, so that both codes treat spin and occupations alike. The values are free energies. VASP had its PBE-made files, a cubic box of 11 Å and the stated cutoff. Its error is against PySCF with all electrons, and includes those of its frozen cores, its overlapping spheres, its cutoff and its box, and that of PySCF's basis. The box's reached 3.5% in tests with Cs, at 3 eV. VASP's error is given as a percentage only where the all-electron repulsion is over 3 eV. A null is a run that didn't converge or finish, as VASP's may not where its spheres overlap far.", "values": [{"distance_Å": 0.7, "all_electrons_eV": 183.9, "VASP_eV": {"Si at 400 eV": 133.5, "Si_sv_GW at 900 eV": 272.0}, "error_in_%": {"Si at 400 eV": -27.4, "Si_sv_GW at 900 eV": 47.9}}, {"distance_Å": 0.8, "all_electrons_eV": 115.4, "VASP_eV": {"Si at 400 eV": 95.73, "Si_sv_GW at 900 eV": 178.3}, "error_in_%": {"Si at 400 eV": -17.0, "Si_sv_GW at 900 eV": 54.5}}, {"distance_Å": 0.9, "all_electrons_eV": 75.54, "VASP_eV": {"Si at 400 eV": 68.66, "Si_sv_GW at 900 eV": 107.8}, "error_in_%": {"Si at 400 eV": -9.1, "Si_sv_GW at 900 eV": 42.7}}, {"distance_Å": 1.0, "all_electrons_eV": 50.81, "VASP_eV": {"Si at 400 eV": 48.94, "Si_sv_GW at 900 eV": 64.12}, "error_in_%": {"Si at 400 eV": -3.7, "Si_sv_GW at 900 eV": 26.2}}, {"distance_Å": 1.1, "all_electrons_eV": 34.42, "VASP_eV": {"Si at 400 eV": 34.16, "Si_sv_GW at 900 eV": 38.76}, "error_in_%": {"Si at 400 eV": -0.8, "Si_sv_GW at 900 eV": 12.6}}, {"distance_Å": 1.2, "all_electrons_eV": 22.91, "VASP_eV": {"Si at 400 eV": 22.9, "Si_sv_GW at 900 eV": 24.02}, "error_in_%": {"Si at 400 eV": 0.0, "Si_sv_GW at 900 eV": 4.9}}, {"distance_Å": 1.3, "all_electrons_eV": 14.57, "VASP_eV": {"Si at 400 eV": 14.47, "Si_sv_GW at 900 eV": 14.82}, "error_in_%": {"Si at 400 eV": -0.7, "Si_sv_GW at 900 eV": 1.7}}, {"distance_Å": 1.4, "all_electrons_eV": 8.516, "VASP_eV": {"Si at 400 eV": 8.375, "Si_sv_GW at 900 eV": 8.592}, "error_in_%": {"Si at 400 eV": -1.7, "Si_sv_GW at 900 eV": 0.9}}, {"distance_Å": 1.5, "all_electrons_eV": 4.194, "VASP_eV": {"Si at 400 eV": 4.074, "Si_sv_GW at 900 eV": 4.234}, "error_in_%": {"Si at 400 eV": -2.9, "Si_sv_GW at 900 eV": 1.0}}, {"distance_Å": 1.6, "all_electrons_eV": 1.172, "VASP_eV": {"Si at 400 eV": 1.092, "Si_sv_GW at 900 eV": 1.196}}, {"distance_Å": 1.8, "all_electrons_eV": -2.25, "VASP_eV": {"Si at 400 eV": -2.276, "Si_sv_GW at 900 eV": -2.241}}]}, "run_times": ["a free atom's levels in PySCF, in r²SCAN and then Hartree–Fock, to choose its frozen core (1 atoms): 2 s on 16 vCPUs (AMD EPYC).", "all-electron runs of a free atom in PySCF: a search of its configurations in r²SCAN, and then LDA, PBE0, ωB97M-V, Hartree–Fock, MP2 and CCSD(T) (1 atoms): 12 s on 16 vCPUs (AMD EPYC).", "all-electron runs of the pair at each distance in PySCF: a search of its configurations in r²SCAN, and then LDA, PBE0, ωB97M-V, Hartree–Fock, MP2 and CCSD(T) (2 atoms): 2,139 s on 16 vCPUs (AMD EPYC).", "a search of the pair's configurations, in all-electron Hartree–Fock in PySCF (2 atoms): 66 s on 16 vCPUs (Intel Xeon).", "all-electron r²SCAN single points without spin in PySCF, of the pair and its atoms (2 atoms): 26 s on 16 vCPUs (AMD EPYC)."]}